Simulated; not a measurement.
{"formula": "SrAl4S7", "space_group": "Pmn2_1", "property": "electric field gradients and quadrupole couplings", "method": {"name": "r²SCAN", "program": "dft", "known_error": "In our tests on 74 crystals, 83 quadrupole couplings of various elements lay typically 10% from the measured ones, and within 25% four times in five, though small ones can be far off."}, "notes": ["The gradients are for atoms at rest. Vzz is the tensor's principal value of largest size. A coupling is the size of eQVzz/h, for the isotope's tabulated quadrupole moment Q (Stone, IAEA, INDC(NDS)-0833, 2021). A site's number counts its element's sites in the structure's order.", "The remaining notes are on the crystal's structure and ground state.", "The gap in r²SCAN is typically 20 to 30% too narrow, by our tests."], "caution": "Some of these results are doubtful; see the notes after them.", "values": {"sites": {"Sr": {"Vzz_1e21_V_per_m2": -2.52, "asymmetry": 0.33, "isotope": "87Sr", "quadrupole_coupling_size_MHz": 18.6, "highest_NQR_line_MHz": 3.07}, "Al1": {"Vzz_1e21_V_per_m2": 1.52, "asymmetry": 0.57, "Vzz_axis": "at 73° to its shortest bond (to S)", "isotope": "27Al", "quadrupole_coupling_size_MHz": 5.39, "highest_NQR_line_MHz": 1.53}, "Al2": {"Vzz_1e21_V_per_m2": -2.49, "asymmetry": 0.3, "Vzz_axis": "at 25° to its shortest bond (to S)", "isotope": "27Al", "quadrupole_coupling_size_MHz": 8.81, "highest_NQR_line_MHz": 2.6}, "S1": {"Vzz_1e21_V_per_m2": -6.45, "asymmetry": 0.85, "isotope": "33S", "quadrupole_coupling_size_MHz": 10.8, "highest_NQR_line_MHz": 6.03}, "S2": {"Vzz_1e21_V_per_m2": -5.85, "asymmetry": 0.86, "isotope": "33S", "quadrupole_coupling_size_MHz": 9.81, "highest_NQR_line_MHz": 5.48}, "S3": {"Vzz_1e21_V_per_m2": 5.57, "asymmetry": 0.85, "isotope": "33S", "quadrupole_coupling_size_MHz": 9.34, "highest_NQR_line_MHz": 5.21}, "S4": {"Vzz_1e21_V_per_m2": -6.29, "asymmetry": 0.03, "isotope": "33S", "quadrupole_coupling_size_MHz": 10.6, "highest_NQR_line_MHz": 5.28}}}, "structure": {"cell": {"a": 14.989, "b": 6.253, "c": 5.93}, "sites": [["Sr", "2a", 0, 0.1087, 0], ["Al", "4b", 0.1196, 0.662, 0.3215], ["Al", "4b", 0.248, 0.1774, 0.3348], ["S", "2a", 0, 0.8427, 0.4415], ["S", "4b", 0.1164, 0.3177, 0.4188], ["S", "4b", 0.1196, 0.7047, 0.9458], ["S", "4b", 0.248, 0.826, 0.4465]], "relaxed_in": "r²SCAN", "starting_structure": "a calculated one from the Alexandria database"}, "ground_state": {"method": "r²SCAN", "program": "dft", "energy_above_hull_meV_per_atom": 42, "magnetic_order": "none"}, "notes_on_the_results": {"notes": ["By Löwdin's projections, Al1's p orbital along the axis of Vzz holds 0.51 electrons, and the two across it 0.55 each on average; Al2's p orbital along the axis of Vzz holds 0.58 electrons, and the two across it 0.51 each on average. These counts move charge from anions to cations, so they compare only between sites with like neighbours, and to about 0.03 electron. In our tests an imbalance of under 0.2 electron followed the gradient poorly.", "Where the asymmetry is near 1, Vzz's sign and axis say little."]}, "run_times": {"this_property": ["r²SCAN single point with electric field gradients (24 atoms, 80 k-points): 17 s on 16 vCPUs (AMD EPYC).", "r²SCAN single point (24 atoms, 80 k-points): 19 s on 16 vCPUs (AMD EPYC).", "Together these used 9.6 vCPU-minutes."]}}